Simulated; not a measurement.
{"formula": "Y4Se2S", "space_group": "R-3m", "property": "surface energy and work function", "of": {"face": "(1 0 -1 1)", "terminations": ["Se, with Y at 0.97 Å and S at 1.96 Å beneath it as cut", "Y, with Se at 0.96 Å and Y at 1.93 Å beneath it as cut"]}, "method": {"name": "r²SCAN+rVV10 on a slab", "program": "dft", "known_error": "In our r²SCAN tests on four faces of Fe and Ni, work functions were 0.25 to 1.0 eV too low, and Fe's mean surface energy matched measurement; other magnets' are untested."}, "notes": ["The slab was started in the crystal's magnetic order, and no other was tried at the face.", "The surface stress is rough: in our test on one face of a metal, it went from 0.8 to 1.9 N/m with the mesh and the thickness.", "The cut isn't flat, but goes round some atoms.", "The cut breaks 9.7 Y–Se (2.87 to 2.91 Å), 3.9 Y–S (2.74 Å) and 3.9 Y–Y (3.58 Å) bonds per nm², for the two new faces together.", "The slab's two sides differ, so its energy and stress are their means, and any pair of numbers is in the order of the terminations.", "The slab is bare and stoichiometric. A learned potential (PET-OMat) chose its cut and starting positions, from which r²SCAN+rVV10 relaxed it, with its middle held. A reconstruction may have been missed, and no other thickness was tried.", "The remaining notes are on the crystal's structure and ground state.", "r²SCAN+rVV10 can give a metal moments that are too large, or that the real one lacks, and can choose the wrong order."], "caution": "The crystal's structure or ground state is in some doubt; see the notes after the results.", "structure": {"cell": {"a": 3.899, "c": 39.4}, "sites": [["Y", "6c", 0, 0, 0.1314], ["Y", "6c", 0, 0, 0.2938], ["Se", "6c", 0, 0, 0.418], ["S", "3a", 0, 0, 0]], "relaxed_in": "r²SCAN+rVV10", "starting_structure": "a calculated one from the Alexandria database", "slab": {"atoms": 28, "thickness_A": 13.5, "surface_cell": {"a": 3.9, "b": 13.32, "gamma": 98.4}}}, "values": {"mean_surface_energy_J_per_m2": 1.17, "work_function_eV": [3.38, 3.01], "mean_tensile_surface_stress_averaged_over_directions_N_per_m": 0.8, "outer_atoms_move_out_from_slab_middle_A": [{"Se": -0.03}, {"Y": -0.34}]}, "ground_state": {"method": "r²SCAN+rVV10", "program": "dft", "energy_above_hull_meV_per_atom": 7, "magnetic_order": "ferromagnetic", "kind_of_order_is_decided_in_this_method": false}, "notes_on_the_results": {"notes": ["Another cut of this face gives 1.17 J/m².", "The remaining notes are on the crystal's structure and ground state.", "The magnetic order is undecided, since the lowest states are too close to rank with confidence."]}, "run_times": {"this_property": ["The learned potential PET-OMat, first guess at the structure, which DFT may not use (7 atoms): 9 s on 4 vCPUs (Intel Xeon).", "The learned potential PET-OMat, screening and relaxations of candidate slabs, 3 runs (at most 96 atoms): from 16 s (1 face) to 2.3 min (15 faces) on 16 vCPUs, summing to 3.2 min.", "r²SCAN+rVV10 relaxation in a fixed cell, 5 runs (spin-polarised, cell with vacuum): from 42 s (7 atoms, 100 k-points, 5 steps) to 10 min (28 atoms, 30 k-points, 5 steps) on 16 vCPUs, summing to 29 min.", "r²SCAN+rVV10 single point, 8 runs (spin-polarised): from 12 s (7 atoms, 196 k-points, cell with vacuum) to 8.4 min (56 atoms, 35 k-points, cell with vacuum) on 16 vCPUs (AMD EPYC), summing to 21 min.", "Together these used 14 vCPU-hours.", "These runs were for 4 cuts of its faces together."]}}